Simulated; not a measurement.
{"material": "amorphous SiO₂/largely crystalline HfO₂ with an oxide layer of 75% Eu and 25% La", "family": "dipole layers between amorphous silica and largely crystalline hafnia", "design": {"dopant": "Eu", "codopant": "La", "share": 25}, "added_cations_1e14_per_cm2": {"Eu": 5.44, "La": 1.81}, "method": "Learned potentials made this structure. NEP89 quenched the two films, and PET-MAD relaxed them, and then, with every mass set to 25 u, melted the middle of the stack at 5000 K, held it at 3200 K for 4.5 ps, cooled it to 1400 K in 9 ps and then to 100 K, and relaxed it. r²SCAN in VASP at 420 eV (PAW, Γ point, dipole correction) then relaxed it for up to 12 steps, towards 0.12 eV/Å. Atoms tagged 0 stayed where the potentials put them, and those tagged 2 moved as one body. A threshold shift is the vacuum step of a blank, which is the same stack with a layer of HfO₂, less this stack's. The learned potential is poor for open 4f shells, so it melted Y in place of Eu, and only the DFT relaxation tells the two apart. There Eu is trivalent, with its 4f electrons held in the core, so their levels are left out of the gap. Our DFT code has no PAW file of Eu, Gd or Yb with 4f in the core, so VASP calculated these cells. The undoped ones are our DFT code's.", "check_against_measurements": "This method missed its check: for six elements, differences between mean shifts were 0.32 V off, where 0.25 was allowed and predicting no change gives 0.44. That supports a large change's direction, and not its size. The other quantities are unchecked. No measured shift was compared for Eu.", "limits": "There is no silicon channel, gate metal or fixed charge, and the layer was put at the interface by hand. The potentials have no explicit long-range electrostatics. PET-MAD's energies favour large dipoles more than r²SCAN's do, so it probably exaggerates differences between layers. The slab's free faces can set its gap. The melt's height is fixed by an assumed volume for each oxide, which the added thickness mostly repeats.", "note": "This is one small glass. Its step scatters from glass to glass by 0.6 to 1.2 V, depending on the layer, so only the mean of many is a prediction. A state's shares are of its weight inside VASP's PAW spheres, and another division would give other shares.", "zero_of_the_shifts": "The blank only adds HfO₂ to HfO₂, which should shift nothing, yet its vacuum step lies 0.26 ± 0.05 V from that of the stack with no layer, for an unknown cause. So the zero of these shifts is unsure by about that much, and those from the blank were mostly more negative than the measured ones.", "threshold_shift_of_all_cells_V": {"mean": -0.453, "standard_error": 0.068, "cells": 128, "mean_from_the_stack_with_no_layer": -0.188}, "r2SCAN": {"vacuum_step_hafnia_less_silica_eV": -0.216, "slab_gap_eV": 3.992, "highest_filled_state_shares": {"Si": 0.0, "O": 0.91, "Hf": 0.03, "La": 0.01, "Eu": 0.06}, "lowest_empty_state_shares": {"Si": 0.2, "O": 0.46, "Hf": 0.01, "La": 0.1, "Eu": 0.23}, "threshold_shift_V": -1.717, "largest_force_left_eV_per_angstrom": 0.422, "dopants": {"Eu": {"effective_coordination_number": 4.92, "oxygen_bond_angstrom": 2.297, "share_of_its_oxygens_on_Si": 0.44, "share_of_its_oxygens_on_Hf": 0.56}, "La": {"effective_coordination_number": 4.35, "oxygen_bond_angstrom": 2.38, "share_of_its_oxygens_on_Si": 0.4, "share_of_its_oxygens_on_Hf": 0.4}}, "Si_O_Si_bridges": 42, "oxygens_on_one_Si": 12, "O_O_bonds": 0}, "structure_from_the_learned_potentials": {"cell_angstrom": [10.5, 10.5, 29.0], "elements": "Si O O O O Si Si O O O Si O Si O O Si Si O Si Si O O O O O O O Si O O Si O O O O O O O Si O Si Si O O Si O Si O O O O Si O O O O Si O O O Si O O Si O O Si O O Si Si Si O Hf Hf O O O O O O O O Hf O Hf O O O O O Hf O Hf O Hf O O O O O Hf Hf O O Hf Hf O O O O O Hf Hf O O O O Hf Hf O O O O Hf Hf O O O O Hf Hf O O Hf Hf O Hf Hf O O O Hf O O O O O La Eu Eu O Eu Eu O O O Eu O O O La Eu O", "tags": "00000101101101110010101010110010110000110110010101101101111000011010010022122212111111222121212112212111221211122211112212211211122222211221221111111111111111111111", "positions_angstrom": [[2.89, 8.423, 5.705], [7.888, 6.806, 6.053], [8.286, 2.009, 7.031], [9.665, 8.575, 5.557], [4.387, 8.602, 5.129], [2.673, 2.832, 14.728], [6.776, 9.222, 8.586], [4.336, 3.806, 9.501], [3.586, 8.768, 18.242], [8.072, 8.752, 7.722], [0.013, 8.097, 15.748], [9.607, 3.547, 9.691], [1.938, 3.24, 6.772], [7.161, 0.186, 9.083], [1.492, 8.178, 16.494], [9.013, 5.054, 9.744], [1.843, 8.073, 8.246], [3.144, 2.26, 6.292], [1.592, 8.364, 11.425], [1.388, 6.0, 6.247], [6.059, 2.014, 10.505], [4.971, 0.527, 5.54], [0.177, 9.074, 11.688], [1.742, 9.541, 5.348], [9.832, 6.002, 10.849], [8.966, 5.626, 8.241], [1.724, 6.928, 12.138], [8.452, 6.094, 11.833], [0.643, 9.047, 7.705], [0.4, 2.81, 6.468], [9.943, 1.987, 9.99], [2.182, 4.626, 6.009], [4.439, 10.241, 13.898], [1.602, 2.166, 15.762], [7.006, 9.18, 5.294], [5.868, 2.868, 5.984], [1.496, 6.551, 7.778], [10.315, 5.756, 5.949], [3.969, 8.876, 13.148], [6.359, 8.314, 9.851], [8.16, 8.385, 6.128], [7.176, 0.839, 10.519], [8.658, 1.358, 10.757], [10.125, 0.452, 6.077], [8.85, 5.644, 6.618], [2.026, 3.913, 11.098], [0.329, 9.528, 6.167], [1.996, 8.227, 9.82], [4.987, 1.571, 8.043], [2.929, 1.834, 10.399], [10.322, 9.517, 14.925], [9.874, 1.693, 7.049], [0.492, 1.788, 11.21], [7.814, 7.64, 11.957], [2.157, 7.042, 5.269], [8.845, 5.469, 13.239], [6.514, 8.513, 11.455], [5.211, 8.19, 12.282], [2.813, 9.259, 12.085], [5.635, 9.435, 7.459], [4.702, 1.822, 6.451], [6.578, 3.609, 8.345], [3.113, 8.473, 7.322], [1.962, 2.303, 11.649], [0.019, 8.789, 18.496], [1.97, 3.516, 8.357], [2.807, 3.361, 9.734], [10.328, 1.296, 8.534], [8.047, 4.34, 6.154], [5.477, 2.717, 9.128], [7.188, 3.207, 6.876], [5.518, 9.542, 5.846], [3.551, 2.15, 22.043], [0.05, 0.68, 23.436], [1.757, 7.547, 18.508], [7.046, 2.15, 22.047], [5.295, 4.637, 23.813], [5.301, 7.078, 23.864], [5.269, 8.773, 20.197], [5.302, 9.887, 23.809], [3.229, 0.815, 17.846], [8.795, 5.996, 20.059], [0.119, 3.565, 18.269], [3.513, 10.213, 19.681], [8.631, 0.833, 19.636], [0.098, 4.918, 19.748], [0.047, 4.678, 21.856], [0.045, 7.401, 22.05], [0.056, 9.929, 21.852], [8.947, 3.233, 16.239], [1.803, 9.884, 23.807], [5.304, 7.515, 18.488], [3.548, 4.678, 21.857], [3.615, 4.811, 19.658], [0.048, 2.152, 22.05], [7.032, 4.727, 19.672], [3.648, 6.278, 17.927], [3.548, 7.399, 22.053], [8.796, 4.637, 23.811], [8.766, 8.818, 20.274], [7.053, 7.397, 22.044], [1.768, 2.264, 18.393], [8.869, 7.454, 18.673], [6.992, 3.268, 18.186], [1.802, 1.826, 23.859], [3.551, 0.68, 23.434], [7.242, 9.396, 16.336], [8.794, 7.082, 23.871], [7.108, 8.771, 18.37], [8.962, 7.946, 16.51], [8.802, 3.487, 20.099], [3.554, 9.924, 21.852], [7.049, 5.931, 23.44], [8.797, 3.267, 22.338], [5.26, 3.557, 20.205], [5.375, 6.008, 19.815], [7.295, 6.116, 17.97], [1.893, 6.02, 19.88], [7.047, 0.682, 23.438], [8.798, 8.517, 22.335], [6.244, 5.083, 15.256], [1.796, 4.634, 23.812], [8.802, 9.89, 23.804], [5.634, 0.303, 16.317], [8.865, 2.417, 18.21], [1.798, 8.515, 22.335], [0.09, 1.076, 17.963], [7.295, 9.484, 14.387], [3.415, 3.538, 18.056], [5.296, 1.83, 23.866], [5.298, 3.269, 22.338], [5.301, 8.515, 22.337], [1.792, 7.076, 23.865], [7.049, 9.927, 21.855], [0.044, 5.93, 23.441], [7.013, 10.155, 19.854], [1.855, 3.494, 20.164], [1.799, 3.268, 22.336], [3.546, 5.929, 23.443], [1.898, 8.796, 20.175], [8.796, 1.83, 23.865], [7.05, 4.675, 21.856], [10.476, 10.298, 19.719], [5.382, 0.734, 19.416], [5.475, 8.05, 16.466], [6.929, 10.152, 11.657], [3.59, 7.89, 14.381], [2.372, 4.432, 14.451], [6.273, 1.173, 14.23], [3.758, 9.527, 16.079], [9.137, 9.72, 13.062], [1.768, 0.854, 19.926], [5.076, 2.126, 17.671], [0.768, 5.55, 13.264], [10.494, 6.718, 14.891], [4.222, 2.594, 15.189], [8.712, 1.194, 13.792], [9.982, 1.309, 15.562], [0.035, 6.313, 18.189], [7.631, 5.218, 10.671], [2.33, 2.137, 13.187], [4.253, 5.825, 15.516], [8.214, 5.283, 15.834], [8.205, 0.611, 16.828]]}, "structure_after_r2SCAN": {"cell_angstrom": [10.5, 10.5, 29.0], "elements": "Si O O O O Si Si O O O Si O Si O O Si Si O Si Si O O O O O O O Si O O Si O O O O O O O Si O Si Si O O Si O Si O O O O Si O O O O Si O O O Si O O Si O O Si O O Si Si Si O Hf Hf O O O O O O O O Hf O Hf O O O O O Hf O Hf O Hf O O O O O Hf Hf O O Hf Hf O O O O O Hf Hf O O O O Hf Hf O O O O Hf Hf O O O O Hf Hf O O Hf Hf O Hf Hf O O O Hf O O O O O La Eu Eu O Eu Eu O O O Eu O O O La Eu O", "tags": "00000101101101110010101010110010110000110110010101101101111000011010010022122212111111222121212112212111221211122211112212211211122222211221221111111111111111111111", "positions_angstrom": [[2.89, 8.423, 5.705], [7.888, 6.806, 6.053], [8.286, 2.009, 7.031], [9.665, 8.575, 5.557], [4.387, 8.602, 5.129], [2.759, 3.176, 14.633], [6.776, 9.222, 8.586], [4.332, 3.848, 9.471], [3.719, 9.26, 17.996], [8.072, 8.752, 7.722], [0.128, 8.5, 15.474], [9.616, 3.57, 9.677], [1.938, 3.24, 6.772], [7.156, 0.214, 9.012], [1.586, 8.521, 16.246], [9.009, 5.07, 9.752], [1.843, 8.073, 8.246], [3.144, 2.26, 6.292], [1.638, 8.496, 11.344], [1.388, 6.0, 6.247], [6.058, 2.044, 10.482], [4.971, 0.527, 5.54], [0.197, 9.154, 11.473], [1.742, 9.541, 5.348], [9.803, 6.014, 10.883], [8.966, 5.626, 8.241], [1.831, 7.092, 12.091], [8.376, 6.132, 11.824], [0.643, 9.047, 7.705], [0.4, 2.81, 6.468], [9.952, 2.012, 9.971], [2.182, 4.626, 6.009], [4.552, 10.633, 13.536], [1.73, 2.614, 15.744], [7.006, 9.18, 5.294], [5.868, 2.868, 5.984], [1.496, 6.551, 7.778], [10.315, 5.756, 5.949], [3.99, 9.215, 12.984], [6.342, 8.326, 9.832], [8.16, 8.385, 6.128], [7.171, 0.869, 10.44], [8.66, 1.362, 10.698], [10.125, 0.452, 6.077], [8.85, 5.644, 6.618], [1.962, 4.005, 11.042], [0.329, 9.528, 6.167], [2.076, 8.245, 9.78], [4.987, 1.571, 8.043], [2.948, 1.925, 10.461], [10.505, 9.932, 14.652], [9.874, 1.693, 7.049], [0.486, 1.812, 11.202], [7.76, 7.666, 11.917], [2.157, 7.042, 5.269], [8.733, 5.54, 13.247], [6.501, 8.575, 11.431], [5.168, 8.322, 12.216], [2.802, 9.5, 11.926], [5.635, 9.435, 7.459], [4.702, 1.822, 6.451], [6.578, 3.609, 8.345], [3.113, 8.473, 7.322], [1.919, 2.412, 11.654], [0.185, 9.29, 18.219], [1.97, 3.516, 8.357], [2.804, 3.422, 9.734], [10.328, 1.296, 8.534], [8.047, 4.34, 6.154], [5.459, 2.739, 9.114], [7.188, 3.207, 6.876], [5.518, 9.542, 5.846], [3.712, 2.654, 21.726], [0.211, 1.184, 23.12], [1.899, 8.036, 18.256], [7.207, 2.654, 21.731], [5.456, 5.142, 23.496], [5.462, 7.583, 23.547], [5.438, 9.276, 19.906], [5.463, 10.391, 23.492], [3.415, 1.318, 17.598], [8.942, 6.494, 19.764], [0.267, 4.055, 18.003], [3.676, 10.721, 19.408], [8.795, 1.337, 19.386], [0.251, 5.416, 19.458], [0.208, 5.182, 21.539], [0.206, 7.905, 21.734], [0.216, 10.433, 21.535], [9.129, 3.605, 15.988], [1.964, 10.388, 23.49], [5.47, 8.007, 18.246], [3.708, 5.183, 21.541], [3.746, 5.312, 19.366], [0.209, 2.657, 21.733], [7.181, 5.281, 19.398], [3.777, 6.783, 17.704], [3.709, 7.903, 21.737], [8.957, 5.142, 23.495], [8.928, 9.323, 19.973], [7.213, 7.901, 21.728], [1.921, 2.751, 18.082], [9.03, 7.966, 18.399], [7.253, 3.926, 17.826], [1.963, 2.33, 23.543], [3.712, 1.184, 23.118], [7.348, 9.831, 16.101], [8.955, 7.586, 23.554], [7.258, 9.259, 18.11], [9.105, 8.431, 16.262], [8.951, 3.993, 19.826], [3.715, 10.428, 21.536], [7.21, 6.435, 23.123], [8.958, 3.772, 22.022], [5.421, 4.041, 19.837], [5.495, 6.508, 19.572], [7.358, 6.697, 17.768], [2.034, 6.52, 19.609], [7.208, 1.186, 23.122], [8.959, 9.022, 22.019], [6.139, 5.39, 15.191], [1.957, 5.138, 23.495], [8.963, 10.394, 23.487], [5.811, 0.775, 16.04], [9.05, 2.909, 18.003], [1.958, 9.019, 22.019], [0.231, 1.565, 17.733], [7.403, 9.835, 14.159], [3.536, 4.075, 17.726], [5.457, 2.335, 23.549], [5.458, 3.774, 22.021], [5.462, 9.02, 22.02], [1.953, 7.58, 23.549], [7.21, 10.431, 21.538], [0.204, 6.434, 23.125], [7.195, 10.655, 19.56], [2.023, 4.002, 19.857], [1.96, 3.772, 22.019], [3.706, 6.433, 23.126], [2.04, 9.313, 19.892], [8.957, 2.334, 23.548], [7.21, 5.179, 21.54], [10.656, 10.792, 19.442], [5.566, 1.218, 19.135], [5.599, 8.561, 16.239], [6.946, 10.194, 11.554], [3.576, 8.365, 14.284], [2.486, 4.762, 14.312], [6.351, 1.586, 13.954], [3.844, 10.106, 15.856], [9.224, 10.104, 12.824], [1.938, 1.348, 19.625], [5.288, 2.703, 17.43], [0.727, 5.682, 13.123], [10.54, 7.153, 14.572], [4.3, 2.83, 14.93], [8.739, 1.628, 13.546], [10.089, 1.684, 15.354], [0.178, 6.806, 17.934], [7.608, 5.226, 10.646], [2.186, 2.378, 13.217], [4.194, 6.315, 15.357], [8.175, 5.589, 15.73], [8.333, 1.012, 16.636]]}, "run_times": ["melt and quench of 2 cells with the learned potential PET-MAD, 64 runs (164 atoms): 1,841 to 7,386 s each on 4 vCPUs (AMD EPYC, Intel Xeon).", "r²SCAN relaxation in VASP, 128 runs (164 atoms): 1,684 to 7,032 s each on 16 vCPUs (AMD EPYC, Intel Xeon).", "HSE06 single point in VASP, 4 runs (164 atoms): 1,469 to 5,395 s each on 16 vCPUs (AMD EPYC, Intel Xeon)."]}